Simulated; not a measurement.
{"formula": "Ni3RhTe8", "space_group": "C2/m", "property": "one free layer's structure and bands, and the energy to peel it off the crystal", "method": {"name": "r²SCAN+rVV10", "program": "dft", "known_error": "In our tests its exfoliation energies lay within the wide scatter of measurements for three crystals and 35% under the one measurement for a fourth, and of gapless layers only graphene has been compared, whose work function it put 0.3 eV too low."}, "notes": ["Energies are for each Å² that the layer has in the crystal.", "The layer's values leave out spin–orbit coupling.", "The shortest contact between the crystal's layers is Te–Te.", "The layer was relaxed with about 14 Å of vacuum between its images, keeping its symmetry, and wasn't tested for distortions or unstable vibrations. Its cell is converged to about 0.3% by its stress, with any steps made between relaxations in fixed cells.", "The space group and the ground state are the bulk crystal's, as are the sizes of the errors in the later notes, though their warnings about the method hold for the layer too."], "values": {"exfoliation_energy_meV_per_Å2": 35.4, "exfoliation_energy_meV_per_atom": 154, "layer_band_gap_eV": 0.0, "layer_states_at_fermi_level_per_eV_per_atom": 0.19, "layer_work_function_eV": 4.82, "layer_magnetic_order": "none", "layer_thickness_between_outermost_nuclei_Å": 2.82, "layer_strain_when_freed_percent": {"least": -3.4, "greatest": -3.3}, "layer_spacing_in_the_crystal_Å": 5.3, "shortest_contact_between_layers_Å": 3.46}, "structure": {"free_layer": {"layer_group_in_its_standard_setting": "p-3m1", "cell": {"a": 7.512, "b": 7.512, "gamma": 120.0}, "columns": ["element", "x", "y", "height_Å"], "atoms": [["Ni", 0.0, 0.5, 0.0], ["Ni", 0.5, 0.0, 0.0], ["Ni", 0.5, 0.5, 0.0], ["Rh", 0.0, 0.0, 0.0], ["Te", 0.3405, 0.1702, -1.409], ["Te", 0.8298, 0.1702, -1.409], ["Te", 0.8298, 0.6595, -1.409], ["Te", 0.3333, 0.6667, -1.337], ["Te", 0.6667, 0.3333, 1.337], ["Te", 0.1702, 0.3405, 1.409], ["Te", 0.1702, 0.8298, 1.409], ["Te", 0.6595, 0.8298, 1.409]], "relaxed_in": "r²SCAN+rVV10"}, "bulk_crystal": {"cell": {"a": 10.591, "b": 7.771, "c": 8.545, "beta": 128.03}, "sites": [["Ni", "2a", 0, 0, 0], ["Ni", "4f", 0.25, 0.25, 0.5], ["Rh", "2b", 0, 0.5, 0], ["Te", "4i", 0.0475, 0, 0.334], ["Te", "4i", 0.4517, 0, 0.6599], ["Te", "8j", 0.2088, 0.2462, 0.1672]], "relaxed_in": "r²SCAN+rVV10", "starting_structure": "a calculated one from the Alexandria database"}}, "ground_state": {"method": "r²SCAN+rVV10", "program": "dft", "energy_above_hull_meV_per_atom": 2, "magnetic_order": "none"}, "run_times": {"this_property": ["r²SCAN+rVV10 single point, 14 runs (12 atoms): from 11 s (49 k-points, cell with vacuum) to 65 s (637 k-points) on 16 vCPUs (AMD EPYC), summing to 8.7 min.", "r²SCAN+rVV10 single point (12 atoms, 64 k-points, cell with vacuum): 26 s on 4 vCPUs (AMD EPYC).", "r²SCAN+rVV10 relaxation in a fixed cell, 7 runs (12 atoms, 49 k-points, cell with vacuum): from 14 s (4 steps) to 20 s (5 steps) on 16 vCPUs (AMD EPYC), summing to 2.0 min.", "r²SCAN+rVV10 single point with band energies (12 atoms, 64 k-points, bands at 50 k-points, cell with vacuum): 23 s on 16 vCPUs (AMD EPYC).", "Together these used 3.0 vCPU-hours."]}}